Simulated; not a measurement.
{"formula": "Pd(IO3)2", "space_group": "Pbca", "property": "point defect", "of": {"defect": "interstitial Cu"}, "method": {"name": "r²SCAN+rVV10 supercell at one k-point, searched from several starting structures in PBEsol, relaxed in VASP, given its energies by single points in our DFT code, corrected for its size, and set against HSE06's band edges", "program": "VASP 6.6.1 for the supercells' structures, with our DFT code for their energies, our DFT code for the band edges and the permittivity, and pydefect 0.10.1 for the correction", "known_error": "Twenty-nine levels of Ti to Cu, nearly all in tetrahedral semiconductors, were 0.2 eV from measured ones on average, but both in gaps of over 3.5 eV were 0.8 too high; formation energies were 0.5 eV off for Schottky and Frenkel pairs, nearly all in halides, and a like calculation of neutral oxygen vacancies was 0.8 eV off. All those tests but the oxygen vacancies' had VASP's energies for the supercells, and not our DFT code's. The cells weren't relaxed again in our DFT code, which would usually change the energies only slightly. A capture's relaxation and emission peak are more sensitive to that."}, "notes": ["Charges from +3 to −1 were calculated, in a supercell of 144 atoms whose images lie 11.9 Å apart. There, at one mean-value k-point, away from Γ, VASP relaxed eleven defect structures with PBEsol, and then, with r²SCAN+rVV10, the best at each charge that the defect held. A relaxation stops, often at its first step in the second functional, once it is predicted to gain under 4 meV more in the first or 8 meV in the second, and that gain is counted. One that runs out of steps may have up to 50 meV left. The size correction (after Kumagai and Oba) uses a static permittivity of 8.5 to 9.7 by axis.", "By these energies the crystal can't form from I₂ and O₂ at 1000 K and 1 bar (−1.06 eV for I and −1.10 eV for O), so, of the growths that its competing phases allow, the one that needs the least of those gases is taken, whether or not it is the best. These energies put the crystal 7 meV per atom above its competing phases of other formulas, which is within the functional's error, so it is taken as level with them, which narrows the chemical potentials' range or fixes them. From its element at 0 K, whatever else that would form, it costs 1.76 eV less.", "Where Cu has a partly filled d or f shell, its levels are less sure, since r²SCAN misplaces such a shell.", "The remaining notes are on the crystal's structure and ground state.", "In our tests on compounds of Rh, Ir, Pd, Pt or Au with oxygen or a halogen, the gap in r²SCAN+rVV10 was typically 30 to 50% narrower than HSE06's, which may itself be too wide."], "caution": "Some of these results are doubtful; see the notes after them.", "structure": {"cell": {"a": 5.858, "b": 5.947, "c": 14.876}, "sites": [["Pd", "4a", 0, 0, 0], ["I", "8c", 0.0355, 0.076, 0.3482], ["O", "8c", 0.1178, 0.6764, 0.6054], ["O", "8c", 0.1849, -0.0138, 0.4495], ["O", "8c", 0.2429, 0.7216, 0.2853]], "relaxed_in": "r²SCAN+rVV10", "starting_structure": "a measured one from the Crystallography Open Database"}, "values": {"host_band_gap_eV": 2.85, "stable_charges": [2, 1, 0], "transition_levels": [{"charges": "+2/+1", "above_valence_band_eV": 0.75, "below_conduction_band_eV": 2.1}, {"charges": "+1/0", "above_valence_band_eV": 2.04, "below_conduction_band_eV": 0.81}], "formation_energy_with_fermi_level_at_valence_band_top_eV": {"+2": 0.42, "+1": 1.17, "0": 3.21, "-1": 6.91}, "formation_energy_with_fermi_level_in_mid_gap_eV": 2.6, "growth_for_these_energies": {"chemical_potentials_from_elements_at_0_K_eV": {"Cu": -1.76}, "in_equilibrium_with": ["the phases into which the crystal would decompose, in its place", "solid I₂O₅ from the Materials Project", "solid PdO from the Materials Project", "solid Pd₂O₃ from OQMD", "solid Cu(IO₃)₂ from the Materials Project"]}, "unpaired_electrons": {"+2": 1, "+1": 0, "0": 1}, "capture_of_a_carrier": {"charge_before": 0, "captures": "hole", "zero_phonon_line_eV": 2.04, "relaxation_energy_eV": null, "mean_phonon_energy_meV": null, "huang_rhys_factor": null, "classical_barrier_to_nonradiative_capture_eV": null, "emission_peak_if_radiative_eV": null, "emission_width_at_300_K_eV": null}}, "ground_state": {"method": "r²SCAN+rVV10", "program": "our DFT code", "energy_above_hull_meV_per_atom": 7, "magnetic_order": "none"}, "notes_on_the_results": {"notes": ["Aligned by the mean electrostatic potential, HSE06's valence-band top lies 0.93 eV below r²SCAN+rVV10's, and its conduction-band bottom 0.60 eV above r²SCAN+rVV10's, whose gap is 1.33 eV with the supercell's settings. These values leave out spin–orbit coupling, which narrows the ground state's gap by 0.04 eV. Unless it is said below, a deep level stays put while those edges move, so its depth changes by that edge's shift.", "The formation energies and levels are from single points in our DFT code with r²SCAN+rVV10, at the same k-point, on the structures that VASP relaxed: the perfect cell's and the defect's at charges of +3, +2, +1, 0 and −1. The elements' energies are our DFT code's too, as the chemical potentials are. The structures, the spins, the orbitals that decide which states count and the relaxation that follows a capture are VASP's. So are r²SCAN's own gap and band edges above.", "At a charge of +1, it has 4 O at 1.98 to 2.25 Å. At a charge of 0, with one unpaired electron and 59% of the atoms' spin on one Pd, it has 4 O at 2.02 to 2.22 Å. At a charge of +2, with one unpaired electron and 35% of the atoms' spin on one Cu, it has 4 O at 1.96 to 2.22 Å.", "At a charge of 0 the defect can capture a hole from the valence-band top, which frees 2.04 eV. The energy that the atoms then give to phonons is too sensitive to the small forces that were left on the initial structure, so it isn't given, and nor is what follows from it. Any error in HSE06's gap passes into these energies. Transitions within Cu's own d or f shells weren't calculated.", "With the Fermi level at the valence-band top, the formation energy is 2.04 eV at a charge of +3. By these runs that charge is never stable, and in a larger cell the defect may not keep it.", "At a charge of −1, where it isn't stable, the last carriers may be the band's own, which only so small a cell holds near the defect. The level (+2/+1) lies inside r²SCAN's own valence band, and would leave the gap if it moved with that edge to HSE06's. Each charge's spin was chosen at a k-point that splits degenerate levels, and in PBEsol unless another came close there, so a higher one may be the true one. Only its likeliest places were calculated, so a lower one may have been missed. Only the nearest neighbours are listed, so longer bonds may be left out. In such a compound of Pd, HSE06's gap may be too wide as well as too narrow, and the levels' depths err with it. The edges' error also passes into the formation energies of charged states, and of those with a shallow or localised carrier."]}, "run_times": {"this_property": ["Our DFT code, r²SCAN single point (36 atoms, 18 k-points): 19 s on 4 vCPUs (AMD EPYC).", "Our DFT code, r²SCAN single point (36 atoms, 80 k-points): 33 s on 16 vCPUs (Intel Xeon).", "Our DFT code, r²SCAN single point with band energies, 3 runs (36 atoms, 18 k-points): from 10 s (bands at 10 k-points) to 27 s (bands at 50 k-points) on 16 vCPUs, summing to 51 s.", "Our DFT code, HSE06 single point with band energies (36 atoms, 36 k-points, bands at 4 k-points): 7.5 min on 32 vCPUs (Intel Xeon).", "Our DFT code, r²SCAN single point with band energies (36 atoms, 36 k-points, bands at 4 k-points): 29 s on 16 vCPUs (Intel Xeon).", "Our DFT code, r²SCAN DFPT Γ-point phonons, permittivity and Born charges with their ground state (36 atoms, 32 k-points, further k-points of its own for the field's response): 3.0 min on 16 vCPUs (AMD EPYC).", "pydefect, finite-size charge corrections, 15 runs: 2 to 3 s each on 4 vCPUs (AMD EPYC), summing to 40 s.", "Our DFT code, r²SCAN+rVV10 single point, 5 runs (1 k-point): from 2.1 min (144 atoms) to 11 min (145 atoms, spin-polarised, charged cell) on 4 vCPUs (Intel Xeon), summing to 33 min.", "Our DFT code, r²SCAN+rVV10 single point (145 atoms, 1 k-point, spin-polarised): 81 s on 16 vCPUs (Intel Xeon).", "Our DFT code, r²SCAN+rVV10 single point with band energies (36 atoms, 36 k-points, bands at 4 k-points): 50 s on 4 vCPUs (Intel Xeon).", "Its runs, timed or not, include those on the perfect crystal, and any on an element, but not those behind its hull of competing phases."]}}